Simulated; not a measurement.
{"formula": "TlCu2MoCl8", "space_group": "P-1", "property": "electric field gradients and quadrupole couplings", "method": {"name": "r²SCAN+U+rVV10 (U = 2.7 eV on Mo)", "program": "dft", "known_error": "In our tests on 74 crystals, none a known magnet or with a U, 83 quadrupole couplings lay typically 10% from the measured ones, but small ones can be far off, and in four salts with nearly degenerate d orbitals Fe's Mössbauer splittings were mostly 1.6 to 3 times too large."}, "notes": ["The gradients are for atoms at rest. Vzz is the tensor's principal value of largest size. A coupling is the size of eQVzz/h, for the isotope's tabulated quadrupole moment Q (Stone, IAEA, INDC(NDS)-0833, 2021). A site's number counts its element's sites in the structure's order.", "Spin–orbit coupling is left out, which can move the gradients at and beside Tl. In our tests it moved some heavy elements' by next to nothing, and Bi's in Bi₂Se₃ by over half.", "We haven't compared a gradient at Tl with measurement, so the known error doesn't cover it.", "The gradients are those of the magnetic state, whose order, uneven filling of the orbitals or slight distortion can give a site a gradient or an asymmetry that the structure's symmetry forbids. Where it makes a site's atoms differ, the largest is given. An NQR line leaves out the hyperfine field of that order, which would split it.", "The remaining notes are on the crystal's structure and ground state.", "r²SCAN binds monovalent Cu in halides too weakly against divalent Cu and the metal, by 0.3 to 0.5 eV for each Cu atom in our tests against measurement. So it makes the real CuCl, CuBr and CuI unstable, and halides with less Cu too stable.", "r²SCAN+U+rVV10 can choose the wrong magnetic order, or give one to a crystal that really has none."], "caution": "Some of these results are doubtful; see the notes after them.", "values": {"sites": {"Tl": {"Vzz_1e21_V_per_m2": -10.4, "asymmetry": 0.29}, "Cu": {"Vzz_1e21_V_per_m2": -7.78, "asymmetry": 0.27, "Vzz_axis": "at 76° to its shortest bond (to Cl)", "isotope": "63Cu", "quadrupole_coupling_size_MHz": 41.4, "highest_NQR_line_MHz": 20.9}, "Mo": {"Vzz_1e21_V_per_m2": -9.47, "asymmetry": 0.99, "isotope": "95Mo", "quadrupole_coupling_size_MHz": 5.04, "highest_NQR_line_MHz": 1.33}, "Cl1": {"Vzz_1e21_V_per_m2": 11.4, "asymmetry": 0.57, "isotope": "35Cl", "quadrupole_coupling_size_MHz": 22.6, "highest_NQR_line_MHz": 11.9}, "Cl2": {"Vzz_1e21_V_per_m2": 9.63, "asymmetry": 0.7, "isotope": "35Cl", "quadrupole_coupling_size_MHz": 19.0, "highest_NQR_line_MHz": 10.3}, "Cl3": {"Vzz_1e21_V_per_m2": 10.5, "asymmetry": 0.98, "isotope": "35Cl", "quadrupole_coupling_size_MHz": 20.8, "highest_NQR_line_MHz": 12.0}, "Cl4": {"Vzz_1e21_V_per_m2": -9.28, "asymmetry": 0.92, "isotope": "35Cl", "quadrupole_coupling_size_MHz": 18.3, "highest_NQR_line_MHz": 10.4}}}, "structure": {"cell": {"a": 5.988, "b": 6.436, "c": 8.193, "alpha": 73.38, "beta": 79.71, "gamma": 84.42}, "sites": [["Tl", "1a", 0, 0, 0], ["Cu", "2i", 0.4636, 0.5316, 0.8166], ["Mo", "1g", 0, 0.5, 0.5], ["Cl", "2i", 0.08, 0.52, 0.7794], ["Cl", "2i", 0.1613, 0.8373, 0.3664], ["Cl", "2i", 0.3608, 0.3097, 0.4528], ["Cl", "2i", 0.5142, 0.7672, 0.9658]], "relaxed_in": "r²SCAN+U+rVV10 (U = 2.7 eV on Mo)", "starting_structure": "a calculated one from the Alexandria database"}, "ground_state": {"method": "r²SCAN+U+rVV10", "program": "dft", "energy_above_hull_meV_per_atom": 86, "magnetic_order": "antiferromagnetic"}, "notes_on_the_results": {"notes": ["By Löwdin's projections, Cu's d orbitals hold 9.61 electrons, and dxy + dx²−y² − (dxz + dyz)/2 − dz² is −0.29, with z along the axis of Vzz. These counts move charge from anions to cations, so they compare only between sites with like neighbours, and to about 0.03 electron. A positive imbalance makes Vzz more positive, but uneven p orbitals, which aren't counted, often outweigh it.", "Where the asymmetry is near 1, Vzz's sign and axis say little.", "The remaining notes are on the crystal's structure and ground state.", "The electrons with a U may settle in several states, and this is the lowest that a search found in this cell.", "The gap in r²SCAN+U+rVV10 may be too narrow, but a U on Mo or W can also open a gap in a crystal that is really a metal."]}, "run_times": {"this_property": ["r²SCAN+U+rVV10 single point with electric field gradients (24 atoms, 80 k-points, spin-polarised): 78 s on 16 vCPUs (Intel Xeon).", "r²SCAN+U+rVV10 single point (24 atoms, 80 k-points, spin-polarised): 1.8 min on 16 vCPUs (Intel Xeon).", "Together these used 50 vCPU-minutes."]}}